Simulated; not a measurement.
{"formula": "Nb5Mo4Co", "space_group": "P4/mmm", "property": "magnetocrystalline anisotropy and orbital moments", "method": {"name": "r²SCAN with spin–orbit coupling, in the projected form, by second variation, summed by tetrahedra", "program": "dft", "known_error": "On 20 ferromagnetic metals in our tests, given their measured structures and orders, it had the measured easy direction for 16 and the anisotropy constant within a factor of two for 10, but another order can reverse its sign. r²SCAN has no unique form for spins that can tilt. On 60 random magnets with small cells, in the DFT code but with smearing, older PAW data and coarser k-meshes, the spin–orbit part in its multicollinear form, which we trust less, differed from the projected form's by a median of 21%, and had the other sign for 6. In the projected form, second variation came within 10% of self-consistent runs for 56 of the 58 of those that had both."}, "notes": ["The anisotropy is for 0 K, and includes the dipolar energy. We haven't tested the orbital moments against measurements.", "An element's sites are numbered as they come in the structure.", "The remaining notes are on the crystal's structure and ground state.", "r²SCAN puts the magnetic metals Cr, Fe and Co too low in energy beside many of their compounds, so one that has been made can seem unstable, most of all where that element is among its competing phases.", "r²SCAN can give a metal moments that are too large, or that the real one lacks, and can choose the wrong order."], "caution": "The crystal's structure or ground state is in some doubt; see the notes after the results.", "structure": {"cell": {"a": 3.21, "c": 15.828}, "sites": [["Nb", "1a", 0, 0, 0], ["Nb", "2g", 0, 0, 0.2045], ["Nb", "2g", 0, 0, 0.4054], ["Mo", "2h", 0.5, 0.5, 0.1015], ["Mo", "2h", 0.5, 0.5, 0.3059], ["Co", "1d", 0.5, 0.5, 0.5]], "relaxed_in": "r²SCAN", "starting_structure": "a calculated one from the Alexandria database"}, "values": {"anisotropy_constant_MJ_per_m3": 0.073, "anisotropy_energy_meV_per_magnetic_atom": 0.075, "easy_axis": "c", "direction_is_clear_of_the_k_point_error": true, "spin_magnetisation_T": 0.11, "orbital_moments_μB": {"spins along c": {"Nb3": -0.004, "Co": 0.068}, "spins along a": {"Nb3": 0.0, "Co": 0.068}}}, "ground_state": {"method": "r²SCAN", "program": "dft", "energy_above_hull_meV_per_atom": 25, "magnetic_order": "ferromagnetic", "kind_of_order_is_decided_in_this_method": false}, "notes_on_the_results": {"notes": ["Spin–orbit coupling is added to the collinear state by second variation. In r²SCAN the spin moments within atomic spheres are Nb3 0.04, Mo2 −0.05, Co 1.66 μB.", "The easy axis is c. Spins at right angles to it, along a, cost 0.075 meV per magnetic atom more, so K = 0.073 MJ/m³, to within about 0.022 from the k-points and how they are summed.", "In meV per magnetic atom, the energy along a less that along c is made of +0.052 from spin–orbit coupling in second variation with smearing, +0.044 from removing the smearing and −0.022 from the dipolar fields between the atoms (without a sample's shape). Half the change in each element's spin–orbit energy is Nb +0.089, Mo +0.014, Co −0.045. That splits what two elements cause together equally between them, and would add up to the first part if second order were exact. The shares leave out what removing the smearing adds, so they are at best a rough guide to which element causes the anisotropy.", "Orbital moments are means over a site's atoms, projected on orthogonalised (Löwdin) atomic orbitals, in second variation, and positive where parallel to the atom's spin.", "The anisotropy field 2|K|/M would be 1.75 T and the hardness 2.89, but no field, magnetic hardness or energy product is given as a value where μ₀M is under 0.2 T.", "The dipolar part is summed over the spin density of the run without spin–orbit coupling. It leaves out each atom's field on itself, taking an atom to be all the points that lie nearest to it.", "In its projected form, r²SCAN sees the spin density only along the direction that is being tested, so a tilt of the spins away from that direction has no exchange field.", "The finest k-mesh has 2,304 points. The directions' energies are summed on it by tetrahedra, which have no smearing but converge more slowly with the k-mesh. The density, the spin and orbital moments and the elements' shares have a Gaussian smearing of 0.1 eV. The PAW data and the cutoff, of 561 eV, are the defaults of the DFT code.", "The remaining notes are on the crystal's structure and ground state.", "The magnetic order is undecided, since the lowest states are too close to rank with confidence."]}, "run_times": {"this_property": ["r²SCAN single point (10 atoms, 288 k-points, spin-polarised): 49 s on 4 vCPUs (Intel Xeon).", "NumPy and SciPy, dipolar sum over the spin density: 10 s on 4 vCPUs (Intel Xeon).", "r²SCAN single point with force-theorem magnetic anisotropy, continued from the converged state (10 atoms, 288 k-points, 2,304-point k-mesh for the non-self-consistent bands, spin-polarised): 7.2 min on 4 vCPUs (Intel Xeon).", "Together these used 33 vCPU-minutes."]}}